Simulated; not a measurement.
{"formula": "Na3Y(BO3)2", "space_group": "P2_1/c", "property": "spin–orbit splittings at the band edges", "method": {"name": "r²SCAN with spin–orbit coupling", "program": "dft", "known_error": "In our tests on 11 semiconductors with no atom heavier than tellurium, r²SCAN's split-off energies were typically 5% under the measured ones (in Carrier and Wei, arXiv:cond-mat/0403409), while its gaps are usually too narrow, and its spin splittings have had only one test against measurement (Sakano et al., arXiv:1205.3005)."}, "notes": ["The bands, and so the gap, were made self-consistent with spin–orbit coupling, with no atom moved.", "The crystal has an inversion, which with time reversal keeps every level twofold, so no band's spins are split.", "The remaining notes are on the crystal's structure and ground state.", "The gap in r²SCAN is typically 20 to 30% too narrow, by our tests."], "values": {"r²SCAN_gap_without_the_coupling_eV": 4.47, "r²SCAN_gap_with_the_coupling_eV": 4.47, "valence_top_at": "Γ", "conduction_bottom_at": "Γ", "valence_spin_splitting_meV": 0, "valence_spin_splitting_coefficient_α_eV_Å": 0, "conduction_spin_splitting_meV": 0, "conduction_spin_splitting_coefficient_α_eV_Å": 0}, "structure": {"cell": {"a": 6.47, "b": 8.485, "c": 11.991, "beta": 118.19}, "sites": [["Na", "4e", 0.0595, 0.203, 0.0699], ["Na", "4e", 0.3297, 0.5559, 0.1134], ["Na", "4e", 0.3987, 0.7001, 0.383], ["Y", "4e", 0.0958, 0.1274, 0.8279], ["B", "4e", 0.1703, 0.0574, 0.3797], ["B", "4e", 0.3626, 0.5882, 0.6241], ["O", "4e", 0.0789, 0.1159, 0.2561], ["O", "4e", 0.1426, 0.5999, 0.8936], ["O", "4e", 0.2358, 0.6914, 0.6577], ["O", "4e", 0.2529, 0.5082, 0.5102], ["O", "4e", 0.2697, 0.1637, 0.4768], ["O", "4e", 0.401, 0.064, 0.7972]], "relaxed_in": "r²SCAN", "starting_structure": "a measured one from the Crystallography Open Database"}, "ground_state": {"method": "r²SCAN", "program": "dft", "energy_above_hull_meV_per_atom": 0, "magnetic_order": "none"}, "notes_on_the_results": {"notes": ["Without the coupling, neither edge is a threefold level that lies clear of the other bands, so no split-off energy is given."]}, "run_times": {"this_property": ["r²SCAN+SOC single point with band energies (48 atoms, 24 k-points, with a search for the band edges over many further k-points): 38 s on 16 vCPUs (AMD EPYC)."]}}